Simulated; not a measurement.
{"formula": "TlSn5Br12", "space_group": "C2/m", "property": "orbital make-up of the electronic states", "method": {"name": "r²SCAN+rVV10, with Löwdin's projections of the states", "program": "our DFT code", "known_error": "In our tests on 61 crystals, our DFT code and VASP agreed within 0.05 eV on a centre and 1 point on a share nine times in ten, but another choice of orbitals often changes a share by 10 to 60% of itself, and typically moves a centre by 0.1 eV, or by 0.3 for an early metal's d and 0.7 for a metal's p."}, "notes": ["Our DFT code projects the states on free atoms' orbitals, made orthogonal by Löwdin's method, and our own script averages over energy, so counts and shares are approximate.", "A shell's centre is the mean energy of the middle 80% of its filled states, over all its element's atoms, and its marks are the means around their 10% and 90% points. Its count includes its share of the bonds, so a formally empty shell has one too.", "Energies are from the Fermi level, and states are counted down to −17 eV. A shell may have gaps between its marks, so its centre is a mean and needn't be a level. Weight in a distant band can pull a mark far out, and the centre too.", "Densities of states are of both spins, and are converged to about 5%, except beside narrow peaks and in dips. Those at the Fermi level are averaged over about 0.1 eV, so beside a steep edge they take in its tail.", "The rest of the states lies in shells that aren't named, such as most elements' outer s, or in no orbital, as between the atoms.", "These states are calculated without spin–orbit coupling, which would split Br 4p, Sn 5p and Tl 6p.", "The remaining notes are on the crystal's structure and ground state.", "Without a U, r²SCAN+rVV10 can turn an insulating oxide or halide with moments into a metal.", "r²SCAN+rVV10 can give a metal moments that are too large, or that the real one lacks, and can choose the wrong order."], "caution": "The crystal's structure or ground state is in some doubt; see the notes after the results.", "structure": {"cell": {"a": 7.566, "b": 13.084, "c": 12.626, "beta": 101.56}, "sites": [["Tl", "2a", 0, 0, 0], ["Sn", "2d", 0, 0.5, 0.5], ["Sn", "4g", 0, 0.3338, 0], ["Sn", "4h", 0, 0.1654, 0.5], ["Br", "4i", 0.1241, 0, 0.3642], ["Br", "4i", 0.3298, 0, 0.8663], ["Br", "8j", 0.1223, 0.3321, 0.3703], ["Br", "8j", 0.232, 0.1882, 0.1323]], "relaxed_in": "r²SCAN+rVV10", "starting_structure": "a calculated one from the Alexandria database"}, "values": {"filled_shells": {"Tl 6s": {"electrons_per_atom": 2.0, "centre_eV": -4.06, "lower_mark_eV": -5.2, "upper_mark_eV": -1.0}, "Tl 6p": {"electrons_per_atom": 0.8, "centre_eV": null, "lower_mark_eV": null, "upper_mark_eV": -2.2}, "Sn 5s": {"electrons_per_atom": 1.9, "centre_eV": -5.39, "lower_mark_eV": -7.7, "upper_mark_eV": -0.4}, "Sn 5p": {"electrons_per_atom": 1.5, "centre_eV": null, "lower_mark_eV": null, "upper_mark_eV": -2.7}, "Br 4p": {"electrons_per_atom": 5.3, "centre_eV": -2.67, "lower_mark_eV": -4.6, "upper_mark_eV": -1.1}}, "states_at_the_fermi_level_per_eV_per_atom": 0.3, "mean_states_per_eV_per_atom_in_ranges_from_the_fermi_level": {"−1.5 to 0 eV": 0.41, "−0.3 to 0 eV": 0.5, "0 to 0.3 eV": 0.19, "0 to 1.5 eV": 0.037}, "shares_at_the_fermi_level_percent": {"Br 4p": 66, "Sn 5s": 32, "the rest": 2}, "states_at_the_fermi_level_per_eV_per_atom_of_its_element": {"Tl 6s": 0.012, "Tl 6p": 0.01, "Sn 5s": 0.34, "Sn 5p": 0.005, "Br 4p": 0.3}}, "ground_state": {"method": "r²SCAN+rVV10", "program": "our DFT code", "energy_above_hull_meV_per_atom": 92, "magnetic_order": "ferromagnetic", "kind_of_order_is_decided_in_this_method": false}, "notes_on_the_results": {"notes": ["Part of Tl 6p lies far down, among the s bands, which pull its lower mark down to −15.0 eV, and can pull its centre too, which comes out at −4.99 eV, so neither is given as a value.", "Part of Sn 5p lies far down, among the s bands, which pull its lower mark down to −14.9 eV, and can pull its centre too, which comes out at −4.75 eV, so neither is given as a value.", "Within 1.5 eV of the Fermi level the density of states, per eV and atom and averaged over about 0.1 eV, is highest (1.14) at −0.70 eV. It stays above half of that from −0.83 to −0.58 eV. Within 1.5 eV of the Fermi level it is lowest (0.000) at +1.05 eV.", "The remaining notes are on the crystal's structure and ground state.", "The magnetic order is undecided, since the lowest states are too close to rank with confidence.", "The ground state's Fermi level lies about 0.2 eV below a gap of about 1.6 eV, with 1 hole between them for every 18 atoms."]}, "run_times": {"this_property": ["Our DFT code, r²SCAN+rVV10 single point with density of states (18 atoms, 108 k-points, 600-point k-mesh for the density of states, spin-polarised): 2.5 min on 16 vCPUs (Intel Xeon)."]}}